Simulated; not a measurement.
{"formula": "Sn6Te3Se2S", "space_group": "C2/m", "property": "band gap", "method": {"name": "HSE06, without phonons or spin–orbit coupling, but for the values that name the coupling", "program": "dft", "known_error": "In our tests HSE06 closed several narrow gaps, of up to 0.3 eV, and an optical one of 0.75 eV. A zero can also be false where the real crystal has a lower symmetry."}, "notes": ["The calculation keeps the crystal's symmetry, so it could miss a gap that needs orbitals or charges to order, or atoms to pair.", "The change that spin–orbit coupling makes to the gap is from HSE06 made self-consistent with it.", "A gap that the coupling opens usually lies between inverted bands.", "The remaining notes are on the crystal's structure and ground state.", "The ground state's two gaps alone don't show whether spin–orbit coupling has inverted the bands."], "caution": "The crystal's structure or ground state is in some doubt; see the notes after the results.", "structure": {"cell": {"a": 7.511, "b": 13.012, "c": 7.471, "beta": 109.6}, "sites": [["Sn", "4i", 0.25, 0, 0.7309], ["Sn", "8j", 0.2399, 0.3365, 0.7296], ["Te", "2a", 0, 0, 0], ["Te", "4g", 0, 0.3307, 0], ["Se", "4h", 0, 0.1659, 0.5], ["S", "2d", 0, 0.5, 0.5]], "relaxed_in": "r²SCAN+rVV10", "starting_structure": "a calculated one from the Alexandria database"}, "values": {"band_gap_eV": 0.0, "band_gap_with_spin_orbit_eV": 0.08}, "ground_state": {"method": "r²SCAN+rVV10", "program": "dft", "energy_above_hull_meV_per_atom": 42, "band_gap_eV": 0.0, "band_gap_with_spin_orbit_eV": 0.1, "magnetic_order": "none"}, "notes_on_the_results": {"notes": ["The bands touch, cross or nearly do, so any gap is under 0.05 eV.", "The band edges aren't followed once the gap has closed, so how far the bands overlap or have crossed is unknown.", "The remaining notes are on the crystal's structure and ground state.", "The ground state's bands, in r²SCAN+rVV10, touch or overlap only slightly, and that functional can close a real gap."]}, "run_times": {"this_property": ["HSE06 single point with band energies (12 atoms, 48 k-points, bands at 2 k-points): 15 min on 16 vCPUs (AMD EPYC).", "HSE06+SOC single point with band energies, 3 runs (12 atoms, 48 k-points): from 4.8 min to 5.3 min (both of those: bands at 5 k-points) on 32 vCPUs (AMD EPYC), summing to 15 min.", "Together these used 12 vCPU-hours."]}}